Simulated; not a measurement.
{"title": "The binding of Ru–H pairs in Mo", "host": {"structure": "body-centred cubic", "space_group": "Im-3m (229)", "sites_in_the_supercell": 108, "its_shortest_side_Å": 13.4}, "method": "Plane-wave PAW DFT in VASP 6.6.1, at 0 K and with no zero-point energy, in one periodic supercell of the ideal crystal. The learned potential PET-MAD proposed starts, and r²SCAN relaxed them. PBEsol and RPBE are single points on those structures, scaled to each one's own volume, and might themselves prefer others. All three share r²SCAN's corrections for a denser k-mesh and for elastic images. Relaxations were at a fixed lattice, at 420 eV on a 2×2×2 Γ-centred mesh. The pairs' began shaken, and any symmetry that they nearly ended with was then made exact. The guests' values are from final single points at 500 eV, on a 3×3×3 Γ-centred mesh, with Gaussian smearing of 0.2 eV extrapolated to none. The denser mesh is 5×5×5 Γ-centred, with r²SCAN's density held, so VASP warns of its stress and forces, which aren't used. The potential relaxed 38 placings of the pair, and r²SCAN 4 of those: the nearest few, and the potential's lowest. So a lower form, or a bound one further apart, can have been missed. Sites are compared without the correction for images, with a replaced atom going to the bulk. Alone, Ru was first relaxed without spin, and then given a starting moment in the final point. No lone moment over 0.15 μB lasted, and the pairs ran without spin. A run with spin began with a few cycles of PBEsol+U, which aren't meant to converge, so that its moments started full. No value has a U.", "definitions": "A binding energy is the total energy of the two lone guests' cells, less that of the pair's cell and the perfect one, so it's positive where they attract. It's corrected for each cell's elastic energy with its periodic images, by point dipoles in an anisotropic continuum, from r²SCAN's stresses and stiffness in all three methods. Each guest is on the site that r²SCAN found lowest for it alone, of those listed as tried, and may shift in a pair. Only the lowest place of each sort is given, and another, such as a second kind of void, can lie within 0.03 eV. The host lacks only the atoms that the guests replace. No further vacancy, antisite or third guest takes part, and nothing precipitates, though any of those may lie far lower. Spins are collinear, with no spin–orbit coupling. A relaxation volume is that by which the free crystal would swell, and a moment is that in the atom's own sphere. A guest's neighbours are the host's atoms up to 0.35 Å beyond its nearest. A lone guest's offset of under 0.1 Å from its site may only be left from a shaken start.", "lab_check": "Pairs of a substitutional and an interstitial guest missed our mark against measurements. For O with Ti, V and Ta in Nb, r²SCAN binds too weakly by 0.19, 0.14 and 0.24 eV (27, 25 and 80%), so its mean error is 37% of their mean binding, where the mark was 30%. The signs and the order are right. Those measurements (Lauf and Altstetter, Acta Metall. 27, 1979) rest on a model of trapping in alloys of a few per cent. No other host, and no interstitial but O, was checked.", "known_errors": "The cell's size is probably the largest error. Going from 108 to 256 atoms moved r²SCAN's binding energy of the closest pair by 0.004 eV (2%) for Al–Al in Cu and 0.005 (10%) for Cu–Cu in Al, but by 0.08 (48%) for Ti–O in Al, whose greatest fell by 0.06 (60%). So one of under about 0.1 eV may be the cell's, even where the methods agree. Relaxing at the coarser settings can leave 0.02 eV, which is 20% of a weak binding of 0.1 eV. In five cases, denser meshes moved r²SCAN's by up to 0.024 eV (at most 14% of a case's largest), and the other two methods', with the shared correction, by up to 0.04 (at most 42%). In two, a higher cutoff with harder datasets moved them by up to 0.008 eV (5%). Those tests moved a lone guest's relaxation volume by up to 1.3 Å³ (20%). A harder search with the same potential, from another seed, found no lower pair in 6 of 6 cases. All these tests were in Al or Cu, but for one of the self-consistent mesh in Mo. Halving the smearing moves a binding energy by 0.005 eV on average (5% of a weak one), and by up to 0.025. No second code has repeated these values.", "host's_volume_per_atom_Å³": {"r²SCAN": 15.7, "PBEsol": 15.36, "RPBE": 16.04}, "lone_guests_in_r²SCAN": {"Ru": {"site": "in place of Mo", "neighbours_Å": "8 Mo at 2.75", "off_its_site_Å": 0.0, "Bader_charge": -0.84, "moment_μB": 0.0, "relaxation_volume_Å³": -1.8, "principal_elastic_dipoles_eV": [-3.1, -3.1, -3.1]}, "H": {"site": "between the sites", "other_sites_tried_eV_above_it": {"off-centre in a vacancy of Mo": 2.04}, "neighbours_Å": "4 Mo at 1.84", "Bader_charge": -0.53, "relaxation_volume_Å³": 3.1, "principal_elastic_dipoles_eV": [4.8, 5.4, 5.4]}}, "pairs": [{"distance_Å": 1.75, "binding_energy_eV": {"r²SCAN": 0.107, "PBEsol": 0.126, "RPBE": 0.113}, "of_which_the_corrections_eV": {"for_images": -0.002, "to_the_densest_mesh": -0.01}, "r²SCAN": {"shared_neighbours": 2, "change_in_relaxation_volume_Å³": 0.1, "host's_largest_move_Å": 0.1, "Ru": {"neighbours_Å": "2 Mo at 2.61, 2 Mo at 2.63, 1 Mo at 2.87, 2 Mo at 2.91, 2 Mo at 2.94", "off_its_site_Å": 0.3, "Bader_charge": -0.74}, "H": {"neighbours_Å": "1 Mo at 1.88, 2 Mo at 2.01", "Bader_charge": -0.42}}}, {"distance_Å": 2.85, "binding_energy_eV": {"r²SCAN": 0.004, "PBEsol": 0.001, "RPBE": 0.009}, "of_which_the_corrections_eV": {"for_images": -0.003, "to_the_densest_mesh": -0.005}, "r²SCAN": {"shared_neighbours": 2, "change_in_relaxation_volume_Å³": 0.0, "host's_largest_move_Å": 0.09, "Ru": {"neighbours_Å": "2 Mo at 2.72, 2 Mo at 2.75, 2 Mo at 2.76, 2 Mo at 2.80", "off_its_site_Å": 0.04, "Bader_charge": -0.81}, "H": {"neighbours_Å": "1 Mo at 1.83, 3 Mo at 1.84", "Bader_charge": -0.52}}}, {"distance_Å": 3.61, "binding_energy_eV": {"r²SCAN": -0.001, "PBEsol": -0.002, "RPBE": 0.002}, "of_which_the_corrections_eV": {"for_images": -0.003, "to_the_densest_mesh": -0.001}, "r²SCAN": {"shared_neighbours": 1, "change_in_relaxation_volume_Å³": 0.0, "host's_largest_move_Å": 0.08, "Ru": {"neighbours_Å": "2 Mo at 2.74, 5 Mo at 2.75, 1 Mo at 2.77", "off_its_site_Å": 0.02, "Bader_charge": -0.83}, "H": {"neighbours_Å": "1 Mo at 1.83, 3 Mo at 1.84", "Bader_charge": -0.53}}}, {"distance_Å": 4.76, "binding_energy_eV": {"r²SCAN": 0.021, "PBEsol": 0.018, "RPBE": 0.018}, "of_which_the_corrections_eV": {"for_images": -0.004, "to_the_densest_mesh": -0.006}, "r²SCAN": {"shared_neighbours": 1, "change_in_relaxation_volume_Å³": 0.0, "host's_largest_move_Å": 0.12, "Ru": {"neighbours_Å": "2 Mo at 2.74, 4 Mo at 2.75, 2 Mo at 2.76, 1 Mo at 3.04", "off_its_site_Å": 0.01, "Bader_charge": -0.83}, "H": {"neighbours_Å": "1 Mo at 1.83, 1 Mo at 1.84, 2 Mo at 1.85", "Bader_charge": -0.53}}}], "greatest_binding_energy_of_these_eV": {"r²SCAN": 0.107, "PBEsol": 0.126, "RPBE": 0.113}, "the_methods'_agreement": {"the_closest_form": "attracts in r²SCAN, PBEsol and RPBE", "each_method's_lowest_form": "attracts in r²SCAN, PBEsol and RPBE", "methods_that_prefer_another_form_than_r²SCAN's_by_over_0.02_eV": "none"}, "pairing_constant": {"about": "The number of pairs over the product of the lone guests' numbers, all three counted per host atom, in a dilute solution at equilibrium. It's summed over the listed forms that bind, each by its number of orientations, and has no vibrational or magnetic entropy, so it's good only to an order of magnitude at best. It's less sure where a lone guest rattles on its site, as F does in Cu, whose 24 orientations could as well count as one. The guests may not move fast enough to reach it.", "log10_at_100_°C": {"r²SCAN": 2.1, "PBEsol": 2.3, "RPBE": 2.2}, "log10_at_400_°C": {"r²SCAN": 1.5, "PBEsol": 1.6, "RPBE": 1.7}}, "atoms_near_r²SCAN's_lowest_pair_Å": "Ru 0.00 0.00 0.00; H 0.00 -1.71 0.38; Mo 0.00 -3.55 0.01; Mo -1.58 -1.90 1.60; Mo 1.58 -1.90 1.60; Mo 1.57 -1.90 -1.55; Mo -1.57 -1.90 -1.55; Mo -1.61 1.30 -1.58; Mo 1.61 1.30 -1.58; Mo 1.61 1.30 1.63; Mo -1.61 1.30 1.63; Mo 0.00 2.87 0.02; Mo 0.00 -0.29 -3.09; Mo 0.00 -0.28 3.15; Mo 3.12 -0.28 0.02; Mo -3.12 -0.28 0.02; Mo 0.00 -3.46 3.18", "run_times": ["a reference's energy against its size, by r²SCAN in VASP (1 atoms): 62 s on 32 vCPUs (AMD EPYC).", "a reference's energy against its size, by PBEsol in VASP (1 atoms): 46 s on 32 vCPUs (AMD EPYC).", "a reference's energy against its size, by RPBE in VASP (1 atoms): 48 s on 32 vCPUs (AMD EPYC).", "a relaxation by r²SCAN at the quick settings, in VASP, 10 runs (108 to 109 atoms): 2,053 to 13,216 s each on 32 vCPUs (AMD EPYC, Intel Xeon).", "the strained host, for its stiffness, by r²SCAN in VASP, 6 runs (1 atoms): 311 to 1,766 s each on 32 vCPUs (AMD EPYC).", "tests of the perfect cell for a distortion and a moment, by r²SCAN in VASP (108 atoms): 12,443 s on 32 vCPUs (AMD EPYC).", "a single point by r²SCAN at the final settings, and on a denser mesh with its density held, in VASP, 8 runs (108 to 109 atoms): 4,574 to 21,092 s each on 32 vCPUs (AMD EPYC, Intel Xeon).", "a search with the learned potential PET-MAD, 6 runs: 55 to 161 s each on 8 vCPUs (AMD EPYC).", "a single point by PBEsol at the final settings, in VASP, 7 runs (108 to 109 atoms): 833 to 3,151 s each on 32 vCPUs (AMD EPYC, Intel Xeon).", "a single point by RPBE at the final settings, in VASP, 7 runs (108 to 109 atoms): 1,136 to 4,745 s each on 32 vCPUs (AMD EPYC, Intel Xeon)."]}